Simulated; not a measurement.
{"material": "amorphous B₃₆Si₃₃Al₃₁ oxynitride with 36% N", "family": "silicate glasses and oxynitrides", "design": {"base": "B", "second": "Si", "second_percent": 33, "third": "Al", "third_percent": 31, "fourth": null, "fourth_percent": 0, "nitrogen": 36}, "nominal_atomic_percent": {"Al": 12.86, "B": 14.93, "N": 21.07, "O": 37.46, "Si": 13.69}, "method": "One cell of this glass, which learned potentials quenched from the melt and DFT then relaxed. One cell's values scatter about the glass's. Springs kept the hot anions from pairing. So fast a quench leaves more disorder than a real glass has, and the composition may really crystallise or unmix. VASP then calculated the cells in r²SCAN+rVV10 at one k-point, without spin. A cell counts as relaxed if no force is over 0.15 eV/Å. A learned potential proposes how the ions follow a strain or a field, and directions in which it slides are pinned. That can leave one cell's modulus a fifth too high. The moduli are Voigt's averages, an upper bound. Neighbours are counted within 1.32 times the cation's usual distance to its three nearest anions, and their means are over the cations. The mean bond length averages each kind of bond's median. The formation energy is from the elements' crystals and molecules, whose runs had their own cutoff and k-meshes, with no correction. The electrons' responses are plain r²SCAN's. The spectrum is of independent electrons on a finer mesh, with the empty bands raised by HSE06's shift. Tauc's line is fitted where α is 30,000 to 200,000 per cm, and no gap is given where it ends well below the cells' lowest transitions. The index is at 633 nm, from ε∞ in a finite field, with that spectrum's dispersion.", "check_against_measurements": {"summary": "Against measurements on dense films and bulk glasses of oxides and oxynitrides, this method's mean error, and its root-mean-square error in a change, were: density 1% low and 5% (45 cases); Young's modulus 18% low and 21% (29 cases); index 1% high and 3% (34 cases); dielectric constant κ 3% low and 37% (76 cases); Tauc gap 13% low and 23% (31 cases, and 1 with no value). Over amorphous materials of all sorts, they were 1% high and 2% for 50 bond lengths, and 1% high and 13% for 53 coordination numbers. No formation energy or thermal conductivity was compared.", "properties": {"density": {"bar": "met", "least_change_taken_as_resolved": "12%"}, "Young's modulus": {"bar": "missed, with an error in a change of 21% (23% among films), against a bar of 11% and 64% for predicting no change", "least_change_taken_as_resolved": "26%"}, "refractive index": {"bar": "missed, with an error in a change of 4.1% among films, against a bar of 3.5% and 19% for predicting no change", "least_change_taken_as_resolved": "7%"}, "dielectric constant κ": {"bar": "missed, with an error in a change of 37% (45% among films), against a bar of 15% and 90% for predicting no change", "least_change_taken_as_resolved": "57%"}, "Tauc gap": {"bar": "missed, with an error in a change of 23%, against a bar of 9% and 39% for predicting no change", "least_change_taken_as_resolved": "26%"}, "mean bond length": {"bar": "missed, with an error in a change of 2.7% among films, against a bar of 2% and 22% for predicting no change", "least_change_taken_as_resolved": "4%"}, "mean coordination number": {"bar": "missed, with an error in a change of 13% (15% among films), against a bar of 10% and 69% for predicting no change", "least_change_taken_as_resolved": "17%"}}}, "atoms_in_the_cell": {"Al": 13, "B": 14, "N": 21, "O": 37, "Si": 14}, "density_g_per_cm3": 2.556, "youngs_modulus_gpa": 121.92, "mean_coordination": 3.756, "mean_bond_length_angstrom": 1.655, "formation_energy_ev_per_atom": -2.152, "bulk_modulus_gpa": 89.118, "shear_modulus_gpa": 47.925, "failures": [], "structure_from_the_learned_potential": {"cubic_cell_side_angstrom": 10.513, "positions_angstrom": {"Al": [[8.184, 1.965, 4.141], [3.941, 2.588, 4.704], [9.841, 7.974, 5.365], [7.712, 6.266, 5.848], [1.504, 6.007, 5.306], [9.588, 2.032, 7.183], [8.005, 10.018, 5.741], [6.194, 3.689, 0.908], [1.965, 0.789, 6.887], [9.628, 10.355, 8.491], [9.753, 6.192, 3.324], [10.466, 6.09, 0.13], [1.739, 4.472, 3.118]], "B": [[4.05, 4.483, 2.436], [9.518, 9.325, 3.328], [8.687, 4.874, 0.805], [8.687, 8.2, 7.502], [7.182, 7.761, 9.604], [5.694, 0.657, 5.32], [3.377, 7.612, 4.47], [3.505, 8.693, 6.642], [10.374, 0.61, 5.066], [2.246, 3.797, 6.139], [10.422, 2.436, 1.906], [4.347, 0.183, 7.586], [0.691, 7.981, 7.553], [2.781, 5.523, 0.195]], "N": [[3.1, 5.45, 1.72], [8.097, 8.135, 6.183], [5.585, 0.273, 6.805], [5.195, 5.478, 7.559], [3.827, 7.467, 7.362], [7.565, 8.076, 0.474], [5.741, 7.699, 9.557], [5.168, 2.193, 0.434], [9.023, 5.253, 9.985], [7.021, 0.68, 4.769], [0.535, 1.184, 8.228], [9.995, 8.81, 7.677], [9.597, 9.972, 4.638], [3.364, 6.248, 4.917], [5.449, 4.452, 2.443], [3.177, 9.98, 7.233], [10.468, 7.886, 0.292], [8.361, 0.599, 7.332], [9.25, 9.789, 2.032], [10.409, 1.708, 0.644], [0.818, 7.357, 6.274]], "O": [[7.488, 1.194, 1.153], [4.189, 0.919, 8.758], [9.026, 3.28, 8.163], [9.532, 5.6, 1.704], [6.667, 4.256, 9.439], [0.654, 3.414, 2.347], [0.954, 5.982, 3.557], [3.587, 8.685, 5.268], [9.685, 7.962, 3.495], [2.634, 7.982, 0.613], [6.69, 0.646, 9.292], [4.16, 3.471, 8.855], [1.418, 4.159, 5.111], [9.1, 10.197, 10.188], [1.528, 7.915, 8.667], [9.687, 1.856, 5.345], [7.529, 3.542, 4.076], [3.799, 5.924, 9.881], [5.511, 9.939, 0.806], [2.394, 2.124, 10.233], [9.347, 1.833, 2.669], [2.655, 4.844, 6.924], [9.236, 6.059, 4.964], [2.963, 7.919, 3.196], [5.008, 7.505, 1.695], [4.566, 1.02, 4.645], [1.504, 5.394, 10.358], [8.076, 7.76, 8.626], [6.348, 2.703, 7.498], [1.124, 0.492, 5.42], [3.282, 3.558, 3.222], [1.418, 10.157, 10.204], [6.512, 5.902, 4.655], [2.752, 2.498, 6.19], [7.929, 5.44, 7.366], [7.85, 3.965, 1.271], [5.078, 3.806, 5.106]], "Si": [[8.243, 4.582, 8.668], [5.563, 3.949, 8.208], [9.108, 8.797, 0.635], [6.167, 0.826, 0.296], [9.062, 0.785, 1.24], [1.061, 1.237, 9.955], [6.182, 4.434, 4.065], [1.406, 8.533, 10.183], [3.415, 7.23, 1.835], [6.759, 1.113, 7.746], [3.908, 5.951, 6.501], [3.946, 2.153, 9.759], [4.638, 6.739, 8.696], [5.863, 8.365, 0.652]]}}, "structure_relaxed_by_dft": {"cubic_cell_side_angstrom": 10.5, "positions_angstrom": {"Al": [[8.171, 1.965, 4.135], [3.934, 2.583, 4.691], [9.829, 7.939, 5.343], [7.703, 6.247, 5.839], [1.519, 5.997, 5.306], [9.566, 2.024, 7.17], [8.012, 9.99, 5.738], [6.202, 3.673, 0.913], [1.964, 0.811, 6.875], [9.619, 10.347, 8.495], [9.753, 6.177, 3.319], [10.453, 6.083, 0.129], [1.744, 4.469, 3.107]], "B": [[4.051, 4.478, 2.439], [9.514, 9.311, 3.327], [8.679, 4.856, 0.804], [8.678, 8.182, 7.502], [7.169, 7.735, 9.597], [5.695, 0.642, 5.307], [3.375, 7.614, 4.452], [3.494, 8.698, 6.621], [10.369, 0.614, 5.049], [2.24, 3.793, 6.144], [10.405, 2.446, 1.902], [4.334, 0.181, 7.579], [0.693, 7.98, 7.541], [2.773, 5.509, 0.185]], "N": [[3.099, 5.438, 1.719], [8.098, 8.114, 6.175], [5.577, 0.264, 6.803], [5.186, 5.471, 7.547], [3.828, 7.471, 7.336], [7.558, 8.056, 0.483], [5.727, 7.686, 9.552], [5.144, 2.194, 0.449], [9.009, 5.245, 9.971], [7.025, 0.656, 4.76], [0.529, 1.194, 8.21], [9.981, 8.793, 7.706], [9.615, 9.939, 4.643], [3.371, 6.247, 4.898], [5.449, 4.442, 2.442], [3.162, 9.977, 7.219], [10.463, 7.883, 0.287], [8.351, 0.584, 7.324], [9.246, 9.782, 2.035], [10.38, 1.721, 0.637], [0.816, 7.35, 6.264]], "O": [[7.465, 1.2, 1.173], [4.177, 0.913, 8.759], [9.003, 3.248, 8.179], [9.515, 5.603, 1.701], [6.657, 4.246, 9.432], [0.651, 3.422, 2.343], [0.964, 5.974, 3.561], [3.594, 8.692, 5.245], [9.651, 7.939, 3.48], [2.649, 7.984, 0.596], [6.684, 0.667, 9.292], [4.152, 3.463, 8.829], [1.412, 4.145, 5.109], [9.078, 10.196, 10.187], [1.549, 7.923, 8.653], [9.653, 1.85, 5.342], [7.512, 3.538, 4.093], [3.793, 5.916, 9.862], [5.496, 9.922, 0.8], [2.381, 2.143, 10.215], [9.338, 1.825, 2.678], [2.637, 4.865, 6.908], [9.226, 6.044, 4.958], [2.944, 7.921, 3.178], [5.013, 7.485, 1.712], [4.572, 1.022, 4.629], [1.495, 5.374, 10.341], [8.052, 7.725, 8.609], [6.346, 2.698, 7.478], [1.138, 0.54, 5.392], [3.277, 3.545, 3.226], [1.422, 10.163, 10.198], [6.491, 5.905, 4.653], [2.762, 2.499, 6.203], [7.917, 5.408, 7.347], [7.861, 3.926, 1.267], [5.058, 3.811, 5.114]], "Si": [[8.23, 4.566, 8.662], [5.558, 3.943, 8.189], [9.099, 8.785, 0.642], [6.146, 0.832, 0.308], [9.042, 0.789, 1.241], [1.052, 1.251, 9.937], [6.163, 4.432, 4.065], [1.411, 8.535, 10.166], [3.414, 7.223, 1.826], [6.751, 1.106, 7.739], [3.913, 5.95, 6.482], [3.937, 2.155, 9.749], [4.621, 6.739, 8.677], [5.858, 8.348, 0.658]]}}, "run_times": ["melt and quench on the learned potential PET-MAD-S 1.6 (with VASP's single points, to correct its pressure), 6 runs (99 to 101 atoms): 4,936 to 6,762 s each on 4 vCPUs (AMD EPYC, Intel Xeon).", "r²SCAN+rVV10 relaxation in VASP, 6 runs (99 to 101 atoms): 196 to 390 s each on 16 vCPUs (AMD EPYC, Intel Xeon).", "r²SCAN response to a field in VASP, 4 runs (99 to 101 atoms): 880 to 1,344 s each on 16 vCPUs (AMD EPYC).", "r²SCAN+rVV10 force constants in VASP, 4 runs (99 to 101 atoms): 413 to 624 s each on 16 vCPUs (AMD EPYC).", "r²SCAN+rVV10 elastic constants in VASP, 6 runs (99 to 101 atoms): 662 to 1,055 s each on 16 vCPUs (AMD EPYC, Intel Xeon).", "HSE06 levels in VASP, 4 runs (99 to 101 atoms): 85 to 147 s each on 16 vCPUs (AMD EPYC, Intel Xeon).", "r²SCAN optical spectrum in VASP, 4 runs (99 to 101 atoms): 324 to 653 s each on 16 vCPUs (AMD EPYC, Intel Xeon)."]}